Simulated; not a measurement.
{"formula": "Cs2RbInCl6", "space_group": "Pmmn", "property": "electric field gradients and quadrupole couplings", "method": {"name": "r²SCAN+rVV10", "program": "dft", "known_error": "In our tests on 74 crystals, 83 quadrupole couplings of various elements lay typically 10% from the measured ones, and within 25% four times in five, though small ones can be far off."}, "notes": ["The gradients are for atoms at rest. Vzz is the tensor's principal value of largest size. A coupling is the size of eQVzz/h, for the isotope's tabulated quadrupole moment Q (Stone, IAEA, INDC(NDS)-0833, 2021). A site's number counts its element's sites in the structure's order.", "Spin–orbit coupling is left out, which can move the gradients at and beside In. In our tests it moved some heavy elements' by next to nothing, and Bi's in Bi₂Se₃ by over half.", "The remaining notes are on the crystal's structure and ground state.", "The gap of a halide in r²SCAN+rVV10 is typically 25 to 35% too narrow, by our tests."], "caution": "Some of these results are doubtful; see the notes after them.", "structure": {"origin_choice": 2, "cell": {"a": 7.53, "b": 11.05, "c": 8.297}, "sites": [["Cs", "4e", 0.25, 0.017, 0.2126], ["Rb", "2a", 0.25, 0.25, 0.7114], ["In", "2b", 0.25, 0.75, 0.7832], ["Cl", "4e", 0.25, 0.5224, 0.7875], ["Cl", "4f", 0.5111, 0.25, 0.4269], ["Cl", "4f", 0.5158, 0.25, 0.9982]], "relaxed_in": "r²SCAN+rVV10", "starting_structure": "a calculated one from the Alexandria database"}, "values": {"sites": {"Cs": {"Vzz_1e21_V_per_m2": 3.02, "asymmetry": 0.4, "isotope": "133Cs", "quadrupole_coupling_size_MHz": 0.251, "highest_NQR_line_MHz": 0.053}, "Rb": {"Vzz_1e21_V_per_m2": -1.79, "asymmetry": 0.99, "isotope": "87Rb", "quadrupole_coupling_size_MHz": 5.79, "highest_NQR_line_MHz": 3.34}, "In": {"Vzz_1e21_V_per_m2": 0.0}, "Cl1": {"Vzz_1e21_V_per_m2": 10.2, "asymmetry": 0.08, "Vzz_axis": "along b (towards a neighbouring In)", "isotope": "35Cl", "quadrupole_coupling_size_MHz": 20.1, "highest_NQR_line_MHz": 10.1}, "Cl2": {"Vzz_1e21_V_per_m2": 10.7, "asymmetry": 0.02, "Vzz_axis": "towards a neighbouring In", "isotope": "35Cl", "quadrupole_coupling_size_MHz": 21.1, "highest_NQR_line_MHz": 10.5}, "Cl3": {"Vzz_1e21_V_per_m2": 9.89, "asymmetry": 0.01, "Vzz_axis": "towards a neighbouring In", "isotope": "35Cl", "quadrupole_coupling_size_MHz": 19.5, "highest_NQR_line_MHz": 9.77}}}, "ground_state": {"method": "r²SCAN+rVV10", "program": "dft", "energy_above_hull_meV_per_atom": 28, "magnetic_order": "none"}, "notes_on_the_results": {"notes": ["By Löwdin's projections, Cl1's p orbital along the axis of Vzz holds 1.73 electrons, and the two across it 1.90 each on average; Cl2's p orbital along the axis of Vzz holds 1.72 electrons, and the two across it 1.91 each on average; Cl3's p orbital along the axis of Vzz holds 1.73 electrons, and the two across it 1.89 each on average. These counts move charge from anions to cations, so they compare only between sites with like neighbours, and to about 0.03 electron. In our tests an imbalance of under 0.2 electron followed the gradient poorly.", "At In, Vzz is under 0.005 in size, and is counted as zero.", "Where the asymmetry is near 1, Vzz's sign and axis say little."]}, "run_times": {"this_property": ["r²SCAN+rVV10 single point with electric field gradients (20 atoms, 72 k-points): 10 s on 16 vCPUs (AMD EPYC).", "r²SCAN+rVV10 single point (20 atoms, 72 k-points): 26 s on 16 vCPUs (Intel Xeon).", "Together these used 9.6 vCPU-minutes."]}}